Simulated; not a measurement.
{"material": "amorphous Fe₅₁Co₃₄B₁₅", "nominal_atomic_percent": {"B": 15.0, "Co": 34.0, "Fe": 51.0}, "how_its_cells_were_made": "The learned potential PET-OMat-S 1.0 cooled 4 melts of about 100 atoms (starting temperature 2600 to 3000 K) at 72 to 82 K/ps, with its pressure corrected to DFT's, to 45% of their starting temperature, and then to 300 K in a few ps. VASP, in r²SCAN at one k-point, with collinear spin from a ferromagnetic start, then relaxed each glass's atoms and volume at 0 K. So fast a quench leaves more disorder than a real glass has, and the composition may really crystallise or unmix.", "cell": "Number 3 of 4. One cell's values scatter about the glass's.", "atoms_in_the_cell": {"B": 15, "Co": 33, "Fe": 50}, "structure": {"method": "A learned potential's quench, relaxed in r²SCAN by VASP.", "cubic_cell_side_angstrom": 10.138, "positions_angstrom": {"B": [[6.76, 5.52, 6.84], [4.55, 7.3, 5.19], [5.55, 3.37, 4.28], [1.39, 7.54, 6.32], [3.28, 5.61, 7.91], [6.95, 9.52, 0.48], [1.84, 9.36, 8.91], [7.26, 8.43, 3.58], [4.29, 3.32, 1.13], [2.79, 7.0, 0.61], [10.11, 3.83, 6.91], [4.68, 8.69, 8.2], [0.66, 2.86, 2.44], [6.0, 6.12, 0.94], [5.5, 0.72, 3.23]], "Co": [[4.54, 7.23, 1.66], [0.07, 0.04, 9.26], [3.59, 6.36, 3.59], [5.02, 4.56, 7.72], [1.84, 1.74, 8.56], [2.27, 0.38, 0.46], [8.67, 5.49, 5.54], [2.09, 2.2, 3.94], [3.45, 0.1, 8.16], [8.38, 4.43, 7.73], [7.25, 1.82, 4.14], [4.66, 9.23, 6.15], [7.71, 5.15, 1.55], [1.2, 9.66, 6.94], [8.99, 9.85, 3.64], [9.4, 6.84, 1.41], [3.57, 8.65, 9.97], [0.52, 5.8, 7.07], [1.44, 6.41, 2.04], [0.89, 0.66, 2.33], [5.13, 4.59, 2.6], [1.78, 5.84, 9.39], [2.91, 5.98, 5.92], [4.29, 6.24, 9.53], [1.1, 10.11, 4.59], [5.64, 4.29, 0.14], [0.44, 8.3, 3.05], [9.12, 0.68, 5.74], [3.22, 5.05, 1.22], [9.88, 2.04, 4.03], [8.72, 3.06, 5.67], [6.49, 3.45, 6.12], [0.93, 4.16, 5.19]], "Fe": [[5.14, 1.44, 5.16], [3.45, 0.27, 3.63], [0.35, 7.89, 8.2], [4.21, 1.65, 10.03], [2.65, 8.64, 2.25], [4.92, 9.87, 1.4], [3.35, 3.81, 9.31], [6.46, 2.78, 8.71], [7.18, 7.79, 1.6], [4.27, 2.38, 2.93], [8.32, 3.63, 10.01], [2.14, 4.46, 3.23], [0.16, 2.0, 0.37], [8.73, 9.66, 7.61], [5.85, 7.98, 9.76], [6.68, 8.63, 7.5], [6.96, 1.21, 6.92], [0.58, 3.81, 8.89], [3.67, 3.56, 5.21], [6.91, 5.86, 9.07], [8.62, 6.86, 3.61], [2.29, 3.9, 7.15], [8.34, 6.94, 7.38], [6.22, 6.51, 3.29], [8.65, 2.4, 2.09], [1.01, 8.16, 0.34], [4.44, 2.21, 7.46], [0.41, 4.45, 1.08], [7.02, 9.74, 5.15], [6.26, 2.21, 1.35], [9.46, 5.93, 9.43], [0.86, 2.0, 6.32], [9.67, 4.6, 3.3], [9.63, 8.22, 5.66], [8.39, 8.24, 9.55], [2.35, 2.6, 1.31], [7.37, 4.17, 3.68], [7.95, 1.08, 9.94], [7.16, 0.08, 2.39], [6.75, 7.34, 5.43], [2.95, 0.89, 6.01], [5.14, 8.69, 3.65], [5.35, 5.32, 5.21], [5.04, 6.87, 7.22], [0.92, 6.46, 4.52], [9.23, 9.62, 1.23], [9.16, 2.08, 8.02], [2.77, 7.7, 7.83], [5.83, 0.24, 8.99], [2.7, 8.39, 4.96]]}}, "density": {"method": "The volume that VASP's r²SCAN gave after the learned potential's quench.", "known_error": "Against 31 measured amorphous metals it was 3% high on average, and its root-mean-square error in a change was 9%.", "g_per_cm3": 7.81}}